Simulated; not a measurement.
{"formula": "ScHfV2O6", "space_group": "P1", "property": "orbital make-up of the electronic states", "method": {"name": "r²SCAN+U (U = 1 eV on V), with Löwdin's projections of the states", "program": "our DFT code", "known_error": "In our tests on eleven compounds of Cr to Ni, VASP's U, which acts on other orbitals than our DFT code's, gave the d states 1 to 9 points more of the valence edge, in one made the lowest empty state another band's, and moved the d states' centre up by up to 0.4 eV and the anion's p down by up to 0.6 in the five where those were compared, while another choice of orbitals often changes a share by 10 to 60% of itself."}, "notes": ["Our DFT code projects the states on free atoms' orbitals, made orthogonal by Löwdin's method, and our own script averages over energy, so counts and shares are approximate.", "A shell's centre is the mean energy of the middle 80% of its filled states, over all its element's atoms, and its marks are the means around their 10% and 90% points. Its count includes its share of the bonds, so a formally empty shell has one too.", "What a shell has below the lowest energy that is counted, as in the 2s bands of N, O and F, is left out, so its count can be short.", "Energies are from the valence-band top, and states are counted down to −12 eV. A shell may have gaps between its marks, so its centre is a mean and needn't be a level. Weight in a distant band can pull a mark far out, and the centre too.", "The U lowers the filled states of the shell that it acts on and raises the empty ones, so these figures depend on its size.", "The shares of the highest filled and the lowest empty state are means over any states that are degenerate with them. Those within 0.3 eV can differ, since a flatter band nearby can outweigh that state.", "The rest of the states lies in shells that aren't named, such as most elements' outer s, or in no orbital, as between the atoms. Most metals' empty p shells aren't projected on, so their neighbours' counts and shares take in part of that weight.", "The d shell of Sc is wide enough to take in part of the neighbours' states, so its weight in the filled states can be too high.", "These states are calculated without spin–orbit coupling, which would split Hf 5d.", "The remaining notes are on the crystal's structure and ground state.", "In our tests on oxides, the gap in r²SCAN with a U missed measured ones by 0.5 eV on average, and was about as often too wide as too narrow.", "r²SCAN+U can choose the wrong magnetic order, or give one to a crystal that really has none.", "With a U, an order of the d orbitals can distort a crystal far more than it really does."], "caution": "The crystal's structure or ground state is in some doubt; see the notes after the results.", "values": {"filled_shells": {"Sc 3d": {"electrons_per_atom": 1.2, "centre_eV": -5.28, "lower_mark_eV": -6.8, "upper_mark_eV": -2.7}, "Hf 5d": {"electrons_per_atom": 1.7, "centre_eV": -5.9, "lower_mark_eV": -6.9, "upper_mark_eV": -3.5}, "V 3d": {"electrons_per_atom": 3.3, "centre_eV": -2.07, "lower_mark_eV": -6.1, "upper_mark_eV": -0.1}, "O 2p": {"electrons_per_atom": 5.0, "centre_eV": -4.96, "lower_mark_eV": -6.7, "upper_mark_eV": -3.5}}, "shares_within_0.3_eV_of_the_valence_band_top_percent": {"V 3d": 84, "O 2p": 11, "Hf 5d": 2, "Sc 3d": 2, "the rest": 1}, "shares_within_0.3_eV_of_the_conduction_band_bottom_percent": {"V 3d": 83, "O 2p": 12, "Hf 5d": 2, "Sc 3d": 2, "the rest": 2}, "shares_of_the_highest_filled_state_percent": {"V 3d": 83, "O 2p": 13, "Hf 5d": 2, "Sc 3d": 1, "the rest": 1}, "shares_of_the_lowest_empty_state_percent": {"V 3d": 81, "O 2p": 13, "Sc 3d": 2, "Hf 5d": 2, "the rest": 2}}, "structure": {"cell": {"a": 5.227, "b": 5.241, "c": 5.587, "alpha": 117.38, "beta": 90.04, "gamma": 119.63}, "sites": [["Sc", "1a", 0, 0, 0], ["Hf", "1a", 0.5024, 0.9967, 0.4991], ["V", "1a", 0.2998, 0.5909, 0.8895], ["V", "1a", 0.7986, 0.5872, 0.3863], ["O", "1a", 0.1001, 0.7773, 0.1758], ["O", "1a", 0.1998, 0.7716, 0.6842], ["O", "1a", 0.3936, 0.4885, 0.1779], ["O", "1a", 0.5789, 0.4778, 0.6863], ["O", "1a", 0.6911, 0.0812, 0.1833], ["O", "1a", 0.8993, 0.0932, 0.6825]], "relaxed_in": "r²SCAN+U (U = 1 eV on V)", "starting_structure": "a calculated one from the Alexandria database"}, "ground_state": {"method": "r²SCAN+U", "program": "our DFT code", "energy_above_hull_meV_per_atom": 36, "magnetic_order": "antiferromagnetic"}, "notes_on_the_results": {"notes": ["The remaining notes are on the crystal's structure and ground state.", "The crystal's relaxation began in space group R3 with 10 atoms in the primitive cell, and didn't keep that symmetry.", "Against the structure on which the magnetic orders were first compared, the lowest one's relaxation strains the crystal by up to 1.0%.", "The electrons with a U may settle in several states, and this is the lowest that a search found in this cell."]}, "run_times": {"this_property": ["Our DFT code, r²SCAN+U single point with density of states (20 atoms, 168 k-points, 1,008-point k-mesh for the density of states, spin-polarised): 3.3 min on 16 vCPUs (AMD EPYC)."]}}